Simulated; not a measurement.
{"step": "Al(N(CH3)2)2(Me-amd)* → Al(N(CH3)2)2* + Me-amd*", "abbreviations": {"Me-amd": "N,N'-dimethylacetamidinate, C4H9N2"}, "face": "NiAl(110)", "about": "Part of a network of reactions for the thermal atomic layer deposition of NiAl on itself. The slab was cut from the crystal at rev-vdW-DF2's lattice (a = 2.881 Å), and is 6.2 Å thick, with its lowest 50% of atoms held and Al and Ni outermost. In rev-vdW-DF2 it had the lowest surface energy of 8 endings of 5 low-index faces that aren't polar, each in its smallest cell, at chemical potentials midway between those of the film's equilibria with its two neighbouring solids. In rev-vdW-DF2's tests of this slab with Cl, CO and an adatom, a finer k-mesh than the energies' moved an energy of adsorption by up to 0.02 eV (1.2%), a wider cell (where the site was the same) by 0.01 eV (1.1%), and more held layers by 0.04 eV (2.9%), where the percentages are of those energies' mean size.", "method": "Plane-wave PAW DFT in our DFT code. rev-vdW-DF2 made the structures and vibrations, from starts that learned potentials proposed, and r²SCAN+rVV10, optB88-vdW and RPBE are single points on those structures. optB88-vdW is close kin to rev-vdW-DF2, so their agreement shows little, and RPBE has no dispersion, so it binds large fragments too weakly. A star marks what is adsorbed. Each fragment is alone in its cell on a clean face, where a film that grows is crowded and rough. Energies are electronic, with no zero-point energy unless they say so. The slab is Al56Ni56, with its lowest 56 atoms held, in a cell of 1.64 nm² by 25 Å, with a dipole correction. Its k-mesh is 2×2 shifted for structures and 3×3 for energies, which are extrapolated from a Gaussian smearing of 0.2 eV. Each energy had a search for lower electronic states. rev-vdW-DF2's also tested for a magnet, and the other methods have spin only where it found one. Wavenumbers are with the slab held still, so by the reduced mass the stretch of a bond to one of its atoms is too low, by up to about half where that atom is much the lighter. Reactants and products are each at their lowest found, and apart, from runs that aren't among those timed here. Free molecules and solids were relaxed in rev-vdW-DF2 too, in cells and meshes of their own, and each method has one cutoff for them and the slab. Atoms count as bonded within 1.22 times the sum of their covalent radii plus 0.1 Å, and hollows of different stacking aren't told apart.", "search": "The learned potential PET-MAD began 32 scans, and refined the lowest, which it also tried at 24 other places. Another learned potential climbed from 32 copies of the lowest tops. DFT tried 2 of the lowest paths, and a lower one may exist. Moves between sites and conformers are taken to be faster than the step. One calculator jumped between all these structures, which is the likely cause of any warning on its trajectory's energy.", "known_errors": ["Against 15 barriers of small molecules on Ru, Rh, Ir and NiAl, derived from measurements (three are those of functionals that match molecular beams, one of them RPBE), the mean absolute error was 0.41 eV (46% of the mean size) in rev-vdW-DF2, 0.50 (55%) in r²SCAN+rVV10, 0.35 (39%) in optB88-vdW and 0.16 (18%) in RPBE. On average rev-vdW-DF2 put the 7 from the gas 0.56 eV (77%) too low, the 5 splittings on the surface 0.29 eV (31%) too low and the 3 recombinations 0.28 eV (22%) too high. In rev-vdW-DF2, 29 differences between them of over 0.2 eV (0.87 on average) were 58% off, and 86% had the right sign. So rev-vdW-DF2 missed our pass mark (0.2 eV and 25%, with differences under 50% off and 85% right in sign). RPBE met it. Trends between faces are barely tested. No measured case had a halogen, a precursor or a large ligand, or was on Mo or a silicide.", "In all 26 whole reactions that were checked against tabulated enthalpies (of metal halides, carbonyls and RuO₄), all four methods put the way from the gaseous precursor to the film too far uphill, by a mean 1.6 to 1.9 eV a molecule (47% to 57% of the mean size). Their spread doesn't show this error, and how it's shared among the steps is unknown.", "A random 162 steps were searched again on PET-MAD alone, about three times as hard and from another seed. In rev-vdW-DF2 its top was over 0.1 eV lower (about 14% of a typical barrier) in 24, and that much higher in 11. Only 10 of the lower ones were converged saddles that lead to the products, and those were at most 0.5 eV lower.", "As a test of the program alone, VASP made r²SCAN+rVV10 single points on the same structures for 1099 steps of smaller fragments without spin. Its barriers differed from our DFT code's by a mean 0.004 eV (0.6% of their mean size), and by at most 0.03."], "outcome": "The top is a saddle that was converged on DFT's forces, with a negative curvature along its mode. DFT relaxations from its two sides gave the structures before and after it. Those could stop at 0.05 eV/Å, so either may be a shelf and no true minimum. The saddle's mode hardly changes the reacting Al–N distance, so it's mainly another motion, such as a turn, a slide or an approach to the slab.", "top_above_the_reactants_eV": {"rev-vdW-DF2": 0.55, "r²SCAN+rVV10": 0.55, "optB88-vdW": 0.61, "RPBE": 0.53, "range": "0.08 eV, 14% of their mean size (0.06 eV without RPBE)"}, "top_above_the_free_molecule_eV": {"rev-vdW-DF2": -1.76, "r²SCAN+rVV10": -2.0, "optB88-vdW": -1.83, "RPBE": 0.55, "range": "2.55 eV, 166% of their mean size (0.24 eV without RPBE)", "signs": "differ, but only by RPBE's"}, "reaction_energy_eV": {"rev-vdW-DF2": 0.08, "r²SCAN+rVV10": 0.1, "optB88-vdW": 0.13, "RPBE": -0.19, "range": "0.32 eV, 256% of their mean size (0.05 eV without RPBE)", "signs": "differ, but only by RPBE's"}, "rates": {"about": "By transition-state theory, at kT/h over the highest in free energy of the top and the two sides, with no tunnelling, diffusion or count of equivalent paths. Where two fragments meet, a constant is per site, and is to be multiplied by both coverages. The adsorbate's atoms vibrate harmonically on a rigid slab, with imaginary modes and those under 50 cm⁻¹ raised to that, which understates the entropy of what is loosely bound.", "°C": [200, 300, 400], "forward": {"rev-vdW-DF2_zero_point_change_to_the_top_eV": -0.06, "rev-vdW-DF2_prefactor_over_the_top_at_300_°C_per_s": "5.2e+13", "log10_rate_constant_per_s": {"rev-vdW-DF2": [8.4, 9.4, 10.1], "r²SCAN+rVV10": [8.5, 9.5, 10.1], "optB88-vdW": [7.8, 8.9, 9.7], "RPBE": [8.7, 9.6, 10.3], "range": [0.9, 0.7, 0.6], "range_without_RPBE": [0.7, 0.6, 0.4]}}, "backward": {"rev-vdW-DF2_zero_point_change_to_the_top_eV": 0.0, "rev-vdW-DF2_prefactor_over_the_top_at_300_°C_per_s": "6.1e+11", "log10_rate_constant_per_s": {"rev-vdW-DF2": [6.8, 7.6, 8.2], "r²SCAN+rVV10": [7.0, 7.9, 8.4], "optB88-vdW": [6.7, 7.6, 8.2], "RPBE": [4.2, 5.5, 6.4], "range": [2.8, 2.4, 2.0], "range_without_RPBE": [0.3, 0.3, 0.2]}}, "from_the_gas": {"about": "Of an ideal gas that is trapped at every collision, and then either leaves or takes this step, on 15 sites a nm².", "collisions_per_site_and_s_at_10_Pa": [5700.0, 5200.0, 4800.0], "log10_chance_per_collision": {"rev-vdW-DF2": [0.0, 0.0, 0.0], "r²SCAN+rVV10": [0.0, 0.0, 0.0], "optB88-vdW": [0.0, 0.0, 0.0], "RPBE": [-16.0, -14.8, -13.9], "range": [16.0, 14.8, 13.9], "range_without_RPBE": [0.0, 0.0, 0.0]}}}, "in_rev-vdW-DF2": {"apart": {"Al(N(CH3)2)2(Me-amd)*": "Al to 2 Al and 1 Ni; N to 1 Al (×3)", "Al(N(CH3)2)2*": "Al to 2 Al and 2 Ni; N to 1 Al (×2)", "Me-amd*": "N to 1 Al (×2)"}, "along_the_path": {"before": {"eV_against_the_top_on_the_structures_mesh": -0.25, "parting_Al1–N24_Å": 2.1, "bonded": "Al to 2 Al and 1 Ni; N to 1 Al (×3)"}, "top": {"eV_against_the_top_on_the_structures_mesh": 0.0, "parting_Al1–N24_Å": 3.3, "bonded": "Al to 2 Al and 1 Ni; N to 1 Al (×2); N to 1 Ni"}, "after": {"eV_against_the_top_on_the_structures_mesh": -0.05, "parting_Al1–N24_Å": 3.37, "bonded": "Al to 2 Al and 1 Ni; N to 1 Al (×2); N to 1 Ni"}}, "at_the_top": {"bonds_to_the_slab_Å": {"Al1–Ni(s)": [2.28], "Al1–Al(s)": [2.82, 2.98], "N6–Al(s)": [2.1], "N24–Al(s)": [1.96], "N30–Ni(s)": [2.04]}, "own_bonds_Å": {"Al1–N6": 1.95, "C2–N6": 1.48, "N6–C7": 1.48, "Al1–N15": 1.8, "C11–N15": 1.45, "N15–C16": 1.45, "C20–N24": 1.46, "N24–C25": 1.33, "C25–C26": 1.51, "C25–N30": 1.35, "N30–C31": 1.47}, "bader_charge_e": -0.42, "bader_charges_e": {"Al1": 2.03, "C2": 0.28, "N6": -1.48, "C7": 0.29, "C11": 0.36, "N15": -1.4, "C16": 0.34, "C20": 0.32, "N24": -1.37, "C25": 1.01, "C26": 0.01, "N30": -1.16, "C31": 0.3}, "work_function_eV": {"clean": 4.87, "with_it": 3.67}, "d_band_centre_of_the_bonded_atoms_when_clean_eV": -1.54, "largest_move_of_a_slab_atom_Å": 0.24, "wavenumbers_cm-1": "2i 58 70 74 82 92 100 109 122 131 137 179 190 190 203 212 215 222 231 247 254 262 264 270 292 296 319 362 379 382 436 440 511 527 553 600 632 808 884 955 969 1000 1018 1023 1049 1071 1074 1077 1088 1090 1096 1121 1124 1133 1147 1151 1205 1249 1341 1363 1373 1379 1392 1401 1404 1409 1413 1413 1417 1424 1426 1428 1429 1436 1441 1446 1449 1454 1465 1467 1499 2840 2852 2857 2870 2883 2887 2897 2903 2905 2935 2953 2954 2958 2967 2970 2975 2984 3000 3010 3016 3075", "structure_Å": "Al1 0.00 0.00 2.03; C2 0.92 -2.57 2.96; H3 0.87 -3.66 2.81; H4 1.86 -2.21 2.53; H5 0.92 -2.37 4.05; N6 -0.24 -1.92 2.31; C7 -1.47 -2.42 2.94; H8 -1.50 -2.19 4.02; H9 -2.36 -1.99 2.46; H10 -1.54 -3.52 2.84; C11 0.26 0.30 4.89; H12 1.22 0.06 5.39; H13 -0.26 1.03 5.55; H14 -0.35 -0.61 4.87; N15 0.46 0.84 3.56; C16 1.22 2.08 3.60; H17 2.22 1.92 4.05; H18 0.71 2.86 4.20; H19 1.38 2.48 2.58; C20 -3.63 0.48 2.92; H21 -3.01 0.17 3.78; H22 -3.82 -0.41 2.31; H23 -4.61 0.84 3.28; N24 -2.96 1.48 2.08; C25 -2.52 2.60 2.64; C26 -2.69 2.85 4.11; H27 -3.41 2.17 4.57; H28 -1.72 2.72 4.64; H29 -3.03 3.88 4.30; N30 -1.93 3.54 1.87; C31 -1.38 4.70 2.58; H32 -2.17 5.43 2.85; H33 -0.83 4.41 3.48; H34 -0.68 5.22 1.91; Al(s) 2.08 -0.41 -0.06; Al(s) -0.29 -2.16 0.23; Ni(s) -0.29 0.42 -0.19; Al(s) -2.67 1.17 0.16; Ni(s) -2.58 3.80 -0.05"}}, "notes": ["Whatever has over nine atoms other than H is in a wider cell than the rest. Each energy is taken against its own cell's clean slab.", "No barrier was sought between the gas and its adsorbed state."], "run_times": ["a search for a fragment's poses with the learned potential PET-MAD (146 atoms): 1,187 s on 16 vCPUs (AMD EPYC).", "a search for a step's saddles with the learned potential PET-MAD (146 atoms): 2,486 s on 16 vCPUs (AMD EPYC).", "rev-vdW-DF2 search for a saddle and its ends in our DFT code, with the learned potential PET-MAD choosing the steps (146 atoms): 12,365 s on 16 vCPUs (Intel Xeon).", "rev-vdW-DF2 relaxation of a slab in our DFT code (112 atoms): 39 s on 16 vCPUs (AMD EPYC).", "rev-vdW-DF2 single point on a slab in our DFT code, with a search for lower electronic states, 3 runs (112 to 146 atoms): 30 to 355 s each on 16 vCPUs (AMD EPYC).", "r²SCAN+rVV10 single point on a slab in our DFT code, with a search for lower electronic states, 2 runs (112 to 146 atoms): 181 to 229 s each on 16 vCPUs (AMD EPYC).", "optB88-vdW single point on a slab in our DFT code, with a search for lower electronic states, 2 runs (112 to 146 atoms): 49 to 86 s each on 16 vCPUs (AMD EPYC).", "RPBE single point on a slab in our DFT code, with a search for lower electronic states, 2 runs (112 to 146 atoms): 39 to 78 s each on 16 vCPUs (AMD EPYC).", "searches for saddles and their ends with a learned potential, and not DFT (146 atoms): 28 s on one shared H100.", "rev-vdW-DF2 force constants of an adsorbate by finite differences in our DFT code, 6 runs (146 atoms): 947 to 2,913 s each on 16 vCPUs (AMD EPYC, Intel Xeon)."]}